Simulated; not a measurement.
{"formula": "Cs2CdMnBr6", "space_group": "R-3m", "property": "relaxed structure and formation energy", "method": {"name": "r²SCAN+U+rVV10 (U = 1.7 eV on Mn)", "program": "dft", "known_error": "On oxides and halides with a U in our tests, it missed measured formation enthalpies by 0.03 eV per atom and volumes by 2% on average. Its competing phases and elements may have used any of our builds. Put on one zero, their energies agreed within 0.13 meV per atom in nine of ten, but about one magnetic run in fifty ended in another state."}, "notes": ["A learned potential took the relaxation's first steps, and DFT finished it. No distortion of lower symmetry was looked for, except any that an order of spins or orbitals brings, so the crystal may be unstable against one.", "The hull is built from a list of measured and predicted phases of these elements, in the same method. Most of those were relaxed by a learned potential and then loosely by DFT, which in a few left the potential's cell as it was.", "The energies of the metals with a U, and of O₂, F₂ and Cl₂, each have a shift that is fitted to measured formation enthalpies.", "A label such as Cs1 counts that element's sites, in the structure's order.", "The formation energy is relative to bcc Cs, hcp Cd, Mn's fitted energy and solid Br₂.", "Our list of phases has no other structure of this formula, so none was compared.", "Its gap is called direct or indirect in the zone of the magnetic cell, which is twice as large as the crystal's primitive cell and folds its bands.", "In our tests on five chlorides and bromides, the gap in r²SCAN with a U was up to 1.5 eV too narrow.", "r²SCAN+U+rVV10 can choose the wrong magnetic order, or give one to a crystal that really has none."], "structure": {"cell": {"a": 7.66, "c": 38.475}, "sites": [["Cs", "6c", 0, 0, 0.1245], ["Cs", "6c", 0, 0, 0.2915], ["Cd", "6c", 0, 0, 0.4142], ["Mn", "3a", 0, 0, 0], ["Mn", "3b", 0, 0, 0.5], ["Br", "18h", 0.1645, 0.8355, 0.4585], ["Br", "18h", 0.1635, 0.8365, 0.0403]], "relaxed_in": "r²SCAN+U+rVV10 (U = 1.7 eV on Mn)", "before_relaxation": {"source": "a calculated one from the Alexandria database", "space_group": "R-3m", "cell": {"a": 7.841, "c": 39.238}, "sites": [["Cs", "6c", 0, 0, 0.1239], ["Cs", "6c", 0, 0, 0.2922], ["Cd", "6c", 0, 0, 0.4135], ["Mn", "3a", 0, 0, 0], ["Mn", "3b", 0, 0, 0.5], ["Br", "18h", 0.1602, 0.8398, 0.4587], ["Br", "18h", 0.1619, 0.8381, 0.0398]]}}, "values": {"formation_energy_eV_per_atom": -1.559, "energy_above_hull_meV_per_atom": 11, "band_gap_eV": 2.6, "gap_is_direct": true, "least_direct_gap_eV": 2.6, "density_g_per_cm3": 4.65, "volume_Å3_per_atom": 32.58, "magnetic_order": "antiferromagnetic", "kind_of_order_is_decided_in_this_method": true, "net_moment_μB_per_formula_unit": 0.0, "dimensions_of_bonding": 3, "is_polar": false, "nearest_neighbours_Å": {"Mn–Br": 2.67, "Cd–Br": 2.74, "Cs–Br": 3.83}, "neighbours": {"Cs1 and Cs2": "12 Br at 3.83 to 3.92 Å", "Cd": "6 Br (3 at 2.74 and 3 at 2.77 Å) [CdBr₆ octahedron]", "Mn1": "6 Br at 2.67 Å [MnBr₆ octahedron]", "Mn2": "6 Br at 2.70 Å [MnBr₆ octahedron]", "Br1 and Br2": "1 Mn at 2.67 to 2.70 Å, 1 Cd at 2.74 to 2.77 Å (Mn–Br–Cd 74 to 179°) and 4 Cs at 3.83 to 3.92 Å"}, "shortest_distances_of_other_pairs_Å": {"Cd–Mn": 3.3}, "lowest_mixture_of_other_formulas": [{"formula": "CsCdBr3", "space_group": "P6_3/mmc", "share_of_atoms": 0.5, "formation_energy_eV_per_atom": -1.498, "structure_is_from": "the Materials Project"}, {"formula": "CsMnBr3", "space_group": "P6_3/mmc", "share_of_atoms": 0.5, "formation_energy_eV_per_atom": -1.643, "structure_is_from": "the Materials Project"}], "energy_above_that_mixture_meV_per_atom": 11}, "notes_on_the_results": {"notes": ["Through its 6 Br, Cd shares a face with 1 Mn, and corners with 3 Mn. Through its 6 Br, Mn1 shares corners with 6 Cd. Through its 6 Br, Mn2 shares faces with 2 Cd. That count leaves out Cs.", "Occupations of the d shells' natural orbitals, out of 1 for each spin, with U = 1.7 eV on Mn: Mn1, majority 1.00 × 3, 0.99 × 2 and minority 0.10 × 2, 0.03 × 3; Mn2, majority 1.00 × 5 and minority 0.10 × 2, 0.03, 0.02 × 2."]}, "run_times": {"relaxation_and_ground_state": ["The learned potential PET-OMat, first guess at the structure, which DFT may not use (20 atoms): 10 s on 4 vCPUs (AMD EPYC).", "r²SCAN+U+rVV10 single point (20 atoms, 16 k-points, spin-polarised): 18 s on 4 vCPUs (Intel Xeon).", "r²SCAN+U+rVV10 single point, 11 runs (spin-polarised): from 6 s (20 atoms, 25 k-points, light settings) to 35 s (40 atoms, 32 k-points) on 16 vCPUs, summing to 2.9 min.", "r²SCAN+U+rVV10 relaxation (20 atoms, 16 k-points, spin-polarised, 6 steps): 14 s on 16 vCPUs (Intel Xeon).", "r²SCAN+U+rVV10 single point with band energies, 2 runs (40 atoms, 32 k-points, spin-polarised): 33 s (bands at 10 k-points) and 2.2 min (bands at 34 k-points) on 16 vCPUs (Intel Xeon).", "Together these used 96 vCPU-minutes."]}}